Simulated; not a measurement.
{"series": "Ti on Zn's site in different crystals", "what_changes": "the host, in order of its band gap", "about": "These values are gathered from the members' own records, and the series may have further members that aren't given here. A pair of members is compared in the methods that have both. The methods disagree on it if two put it in opposite orders, each by more than any stated margin, and it's otherwise too close to tell if one is within that margin. Signs are counted likewise. A percentage is null where the mean size is within the margin. Agreement between methods doesn't show that they're right.", "quantities": [{"quantity": "the donor level, at which it stops being positive, in eV below the conduction-band bottom", "methods_and_checks": ["Each member is one guest atom in a supercell at one k-point, corrected for the cell's size, and usually by a larger cell in r²SCAN, which in narrow gaps has four. With VASP its structures were searched for in PBEsol and relaxed in r²SCAN, with rVV10 where that is named. The hybrids HSE06 and DD-RSH-CAM, in our DFT code, start mainly from those and from each other's, and r²SCAN's levels are set against HSE06's band edges, so the three aren't independent. Spin–orbit coupling is left out. Where an element has several sites, members may be on different ones. A value that isn't settled is left out, and the members' own records have further doubts. On 104 measured levels r²SCAN was 14% of the gap off on average, which passed our mark. It missed on 3d metals on a site and in Ge. On 105 measured levels HSE06 was 13% of the gap off on average, which passed our mark. It missed on 3d metals on a site, on interstitials and in Ge. On 98 measured levels DD-RSH-CAM was 16% of the gap off on average, which passed our mark. It missed on 3d metals on a site, on interstitials, in Ge, on single acceptors, on interstitial hydrogen and on 3d metals. The tests of the method as it's run here weren't blind: the calculation, and our rules for which values count, were refined after results on those cases had been seen, though nothing was fitted to them. In earlier blind tests against measurement, all three passed our mark on hydrogen and missed it on single donors, and r²SCAN passed it on 3d metals and missed it on single acceptors. A level in the gap is never negative, so the tally of signs says nothing here."], "members": [{"member": "ZnO (P6_3mc)", "note": "A hydrogen-like model gives it in r²SCAN and HSE06. It isn't settled in DD-RSH-CAM.", "r²SCAN": 0.03, "HSE06": 0.03}, {"member": "ZnInGaO4 (R3m)", "note": "A hydrogen-like model gives it in HSE06. It isn't settled in r²SCAN and DD-RSH-CAM.", "HSE06": 0.03}, {"member": "ZnTe (F-43m)", "note": "It was also given starting structures that our other runs suggested, which other members may have lacked.", "r²SCAN+rVV10": 1.53, "HSE06": 1.68, "DD-RSH-CAM": 2.12}, {"member": "ZnSe (F-43m)", "r²SCAN": 0.94, "HSE06": 1.04, "DD-RSH-CAM": 1.51}, {"member": "MgZn7Se8 (F-43m)", "r²SCAN": 0.97, "HSE06": 1.08, "DD-RSH-CAM": 1.59}, {"member": "MgZn3Se4 (P-43m)", "r²SCAN": 0.93, "HSE06": 1.05, "DD-RSH-CAM": 1.6}, {"member": "Zn4SeS3 (P-43m)", "r²SCAN": 1.23, "HSE06": 1.31, "DD-RSH-CAM": 1.69}, {"member": "MgZnSe2 (P-4m2)", "r²SCAN+rVV10": 1.08, "HSE06": 1.2, "DD-RSH-CAM": 1.81}, {"member": "ZnS (F-43m)", "r²SCAN": 1.43, "HSE06": 1.49, "DD-RSH-CAM": 1.86}], "agreement": {"margin": 0.05, "all methods": {"on_each_member's_sign": {"agree": 7, "disagree": 0, "too_close_to_tell": 1}, "on_each_pair's_order": {"agree": 21, "disagree": 1, "too_close_to_tell": 4}}, "DD-RSH-CAM against HSE06": {"on_each_member's_sign": {"agree": 7, "disagree": 0}, "on_each_pair's_order": {"agree": 16, "disagree": 1, "too_close_to_tell": 4}, "mean_difference": 0.476, "mean_absolute_difference_as_percent_of_the_mean_size": 37.6, "mean_absolute_difference_in_changes_between_members_as_percent_of_their_mean_size": 37.3}, "r²SCAN against HSE06": {"on_each_member's_sign": {"agree": 5, "disagree": 0, "too_close_to_tell": 1}, "on_each_pair's_order": {"agree": 12, "disagree": 0, "too_close_to_tell": 3}, "mean_difference": -0.0783, "mean_absolute_difference_as_percent_of_the_mean_size": 7.8, "mean_absolute_difference_in_changes_between_members_as_percent_of_their_mean_size": 9.5}, "r²SCAN+rVV10 against HSE06": {"on_each_member's_sign": {"agree": 2, "disagree": 0}, "on_each_pair's_order": {"agree": 1, "disagree": 0}, "mean_difference": -0.135, "mean_absolute_difference_as_percent_of_the_mean_size": 9.4, "mean_absolute_difference_in_changes_between_members_as_percent_of_their_mean_size": 6.3}}}, {"quantity": "formation energy from the elements at 0 K, with the Fermi level in mid-gap, in eV", "methods_and_checks": ["The guest comes from its element at 0 K, and any atom that it replaces returns to its own, so no compound limits their chemical potentials. The Fermi level is in the middle of HSE06's gap, and each method has its own lowest charge there. The elements have r²SCAN's structures and magnetic orders in each method, but for weak moments and moves worth under 0.05 eV, and any change that r²SCAN found in a larger supercell is added in each. Unless it's noted otherwise, the r²SCAN and rev-vdW-DF2 values are VASP's, shifted by our DFT code's difference from it on single points in r²SCAN. The HSE06 value comes from the same code and supercells as its levels, with no dispersion forces. The rev-vdW-DF2 value comes from single points in VASP on r²SCAN's structures and spins, at each charge within 0.5 eV of the lowest in r²SCAN. HSE06's and rev-vdW-DF2's formation energies haven't been checked against measurements."], "members": [{"member": "ZnO (P6_3mc)", "note": "HSE06's value rests on elemental Ti, and a hybrid is poorly suited to a metal with partly filled d bands. The shift of VASP's values is 0.20 eV downwards.", "r²SCAN": -5.18, "HSE06": -5.26, "rev-vdW-DF2": -5.09}, {"member": "ZnInGaO4 (R3m)", "note": "HSE06's value rests on elemental Ti, and a hybrid is poorly suited to a metal with partly filled d bands.", "r²SCAN": -6.24, "HSE06": -6.29, "rev-vdW-DF2": -6.08}, {"member": "ZnTe (F-43m)", "note": "HSE06's value rests on elemental Ti, and a hybrid is poorly suited to a metal with partly filled d bands. It was also given starting structures that our other runs suggested, which other members may have lacked.", "r²SCAN+rVV10": 0.41, "HSE06": 0.16, "rev-vdW-DF2": 0.91}, {"member": "ZnSe (F-43m)", "note": "HSE06's value rests on elemental Ti, and a hybrid is poorly suited to a metal with partly filled d bands.", "r²SCAN": -0.12, "HSE06": -0.3, "rev-vdW-DF2": 0.17}, {"member": "MgZn7Se8 (F-43m)", "note": "HSE06's value rests on elemental Ti, and a hybrid is poorly suited to a metal with partly filled d bands.", "r²SCAN": -0.18, "HSE06": -0.37, "rev-vdW-DF2": 0.15}, {"member": "Zn2SnO4 (P4_122)", "note": "HSE06's value rests on elemental Ti, and a hybrid is poorly suited to a metal with partly filled d bands.", "r²SCAN": -5.68, "HSE06": -5.74, "rev-vdW-DF2": -5.58}, {"member": "MgZn3Se4 (P-43m)", "note": "HSE06's value rests on elemental Ti, and a hybrid is poorly suited to a metal with partly filled d bands.", "r²SCAN": -0.28, "HSE06": -0.47, "rev-vdW-DF2": 0.03}, {"member": "Zn4SeS3 (P-43m)", "note": "HSE06's value rests on elemental Ti, and a hybrid is poorly suited to a metal with partly filled d bands.", "r²SCAN": -0.24, "HSE06": -0.46, "rev-vdW-DF2": 0.05}, {"member": "MgZnSe2 (P-4m2)", "note": "HSE06's value rests on elemental Ti, and a hybrid is poorly suited to a metal with partly filled d bands.", "r²SCAN+rVV10": -0.27, "HSE06": -0.45, "rev-vdW-DF2": 0.0}, {"member": "ZnS (F-43m)", "note": "HSE06's value rests on elemental Ti, and a hybrid is poorly suited to a metal with partly filled d bands.", "r²SCAN": -0.26, "HSE06": -0.47, "rev-vdW-DF2": 0.02}], "agreement": {"margin": 0.1, "all methods": {"on_each_member's_sign": {"agree": 4, "disagree": 2, "too_close_to_tell": 4}, "on_each_pair's_order": {"agree": 34, "disagree": 0, "too_close_to_tell": 11}}, "rev-vdW-DF2 against HSE06": {"on_each_member's_sign": {"agree": 4, "disagree": 2, "too_close_to_tell": 4}, "on_each_pair's_order": {"agree": 34, "disagree": 0, "too_close_to_tell": 11}, "mean_difference": 0.423, "mean_absolute_difference_as_percent_of_the_mean_size": 21.2, "mean_absolute_difference_in_changes_between_members_as_percent_of_their_mean_size": 7.8}, "r²SCAN against HSE06": {"on_each_member's_sign": {"agree": 8, "disagree": 0}, "on_each_pair's_order": {"agree": 21, "disagree": 0, "too_close_to_tell": 7}, "mean_difference": 0.148, "mean_absolute_difference_as_percent_of_the_mean_size": 6.1, "mean_absolute_difference_in_changes_between_members_as_percent_of_their_mean_size": 2.7}, "r²SCAN+rVV10 against HSE06": {"on_each_member's_sign": {"agree": 2, "disagree": 0}, "on_each_pair's_order": {"agree": 1, "disagree": 0}, "mean_difference": 0.215, "mean_absolute_difference_as_percent_of_the_mean_size": 70.5, "mean_absolute_difference_in_changes_between_members_as_percent_of_their_mean_size": 11.5}}}]}